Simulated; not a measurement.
{"formula": "BaSr5Mg6", "space_group": "Cmmm", "property": "relaxed structure and formation energy", "method": {"name": "r²SCAN", "program": "dft", "known_error": "On alloys and other crystals with few anions or none in our tests, it missed measured formation enthalpies by 0.05 eV per atom and volumes by 1.5% on average. Its competing phases and elements may have used any of our builds. Put on one zero, their energies agreed within 0.13 meV per atom in nine of ten, but about one magnetic run in fifty ended in another state."}, "notes": ["A learned potential took the relaxation's first steps, and DFT finished it. No distortion of lower symmetry was looked for, except any that an order of spins or orbitals brings, so the crystal may be unstable against one.", "The hull is built from a list of measured and predicted phases of these elements, in the same method. Most of those were relaxed by a learned potential and then loosely by DFT, which in a few left the potential's cell as it was.", "The states at the Fermi level are averaged over about 0.1 eV.", "A label such as Sr1 counts that element's sites, in the structure's order.", "The formation energy is relative to bcc Ba, fcc Sr (ferromagnetic in r²SCAN, unlike the real metal; the moments lower that metal by about 8 meV per Sr atom) and hcp Mg.", "Our list of phases has no other structure of this formula, so none was compared."], "values": {"formation_energy_eV_per_atom": -0.044, "energy_above_hull_meV_per_atom": 42, "cohesive_energy_eV_per_atom": 1.82, "band_gap_eV": 0.0, "states_at_fermi_level_per_eV_per_atom": 0.87, "unenhanced_sommerfeld_coefficient_mJ_per_K2_per_mol_of_atoms": 2.06, "density_g_per_cm3": 2.64, "volume_Å3_per_atom": 37.74, "magnetic_order": "none", "dimensions_of_bonding": 3, "is_polar": false, "nearest_neighbours_Å": {"Sr–Mg": 3.6, "Ba–Mg": 3.69}, "neighbours": {"Ba": "8 Mg (4 at 3.69 and 4 at 3.73 Å) and 6 Sr (2 at 4.22 and 4 at 4.23 Å)", "Sr1": "8 Mg (4 at 3.63 and 4 at 3.68 Å), 4 Sr at 4.20 Å and 2 Ba at 4.22 Å", "Sr2": "8 Mg (2 at 3.64 and 6 at 3.69 Å), 4 Sr at 4.22 Å and 2 Ba at 4.23 Å", "Sr3": "8 Mg (2 at 3.60, 2 at 3.61 and 4 at 3.64 Å) and 6 Sr (2 at 4.20, 2 at 4.22 and 2 at 4.27 Å)", "Mg1": "6 Sr (2 at 3.60, 2 at 3.63 and 2 at 3.69 Å) and 2 Ba at 3.69 Å", "Mg2": "7 Sr at 3.61 to 3.69 Å and 1 Ba at 3.73 Å"}, "lowest_mixture_of_other_formulas": [{"formula": "SrMg2", "space_group": "P6_3/mmc", "share_of_atoms": 0.75, "formation_energy_eV_per_atom": -0.111, "structure_is_from": "the Materials Project"}, {"formula": "BaSr17", "space_group": "C2/m", "share_of_atoms": 0.164, "formation_energy_eV_per_atom": -0.006, "structure_is_by_analogy": true}, {"formula": "Ba13Sr2", "space_group": "P-1", "share_of_atoms": 0.086, "formation_energy_eV_per_atom": -0.022, "structure_is_from": "Alexandria"}], "energy_above_that_mixture_meV_per_atom": 42}, "structure": {"cell": {"a": 5.98, "b": 17.928, "c": 8.449}, "sites": [["Ba", "2a", 0, 0, 0], ["Sr", "2d", 0, 0, 0.5], ["Sr", "4i", 0, 0.3332, 0], ["Sr", "4j", 0, 0.3351, 0.5], ["Mg", "4l", 0, 0.5, 0.256], ["Mg", "8n", 0, 0.1698, 0.2555]], "relaxed_in": "r²SCAN", "before_relaxation": {"source": "a calculated one from the Alexandria database", "space_group": "Cmmm", "cell": {"a": 5.987, "b": 17.886, "c": 8.385}, "sites": [["Ba", "2a", 0, 0, 0], ["Sr", "2d", 0, 0, 0.5], ["Sr", "4i", 0, 0.3324, 0], ["Sr", "4j", 0, 0.3346, 0.5], ["Mg", "4l", 0, 0.5, 0.2544], ["Mg", "8n", 0, 0.1685, 0.2554]]}}, "notes_on_the_results": {"notes": ["The relaxed crystal is itself among the listed phases, one from Alexandria.", "No lower state came from starting with parallel or opposed spins."]}, "run_times": {"relaxation_and_ground_state": ["The learned potential PET-MAD, first guess at the structure, which DFT may not use (12 atoms): 16 s on 4 vCPUs (AMD EPYC).", "r²SCAN single point, 8 runs (12 atoms): from 14 s (72 k-points, light settings) to 64 s (72 k-points, spin-polarised, light settings) on 4 vCPUs (AMD EPYC), summing to 5.2 min.", "r²SCAN single point, 2 runs (12 atoms, 72 k-points, spin-polarised, light settings): 16 to 19 s each on 16 vCPUs (AMD EPYC).", "r²SCAN relaxation, 2 runs (12 atoms): 16 s (192 k-points, 4 steps) and 21 s (120 k-points, 5 steps) on 16 vCPUs (AMD EPYC).", "r²SCAN single point with band energies (12 atoms, 120 k-points, bands at 115 k-points): 20 s on 16 vCPUs (AMD EPYC).", "Together these used 46 vCPU-minutes."]}}